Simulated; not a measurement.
{"formula": "BaCoSn3", "space_group": "I4mm", "property": "relaxed structure and formation energy", "method": {"name": "r²SCAN", "program": "dft", "known_error": "On magnetic metals in our tests, it missed measured formation enthalpies by 0.08 eV per atom and volumes by 2% on average. Its competing phases and elements may have used any of our builds. Put on one zero, their energies agreed within 0.13 meV per atom in nine of ten, but about one magnetic run in fifty ended in another state."}, "notes": ["A learned potential took the relaxation's first steps, and DFT finished it. No distortion of lower symmetry was looked for, except any that an order of spins or orbitals brings, so the crystal may be unstable against one.", "The values with spin–orbit coupling rest on a further run, with no atom moved and the spins started along c. All the others leave it out.", "The hull is built from a list of measured and predicted phases of these elements, in the same method. Most of those were relaxed by a learned potential and then loosely by DFT, which in a few left the potential's cell as it was.", "In our tests the cohesive energies of 22 transition metals missed by 0.4 eV per atom on average, and a compound carries its elements' errors in proportion.", "The states at the Fermi level are averaged over about 0.1 eV.", "A label such as Sn1 counts that element's sites, in the structure's order.", "Our list of phases has no other structure of this formula, so none was compared.", "r²SCAN puts the magnetic metals Cr, Fe and Co too low in energy beside many of their compounds, so one that has been made can seem unstable, most of all where that element is among its competing phases. In our tests, the formation energies of CoSb, Co₂P, Zr₂Co, HfCo₂, FeGe, FeSi and Cr₃Si lay about 0.1 to 0.2 eV per atom above measured ones, but those of Pt's alloys with Cr or Fe (CrPt₃, FePt, FePt₃ and Fe₃Pt) lay about as far below. r²SCAN puts grey tin, the reference for Sn, about 0.1 eV per atom too far below white tin, the metal (against the real difference in Mehl et al., arXiv:2010.07168). So a metal's formation energy can be about 0.1 eV too high for each Sn atom, as our fit to measured intermetallics also finds, with a wide scatter. That changes its energy above the hull only where elemental Sn is a competing phase."], "caution": "Some of these results are doubtful; see the notes after them.", "values": {"formation_energy_eV_per_atom": -0.332, "energy_above_hull_meV_per_atom": 85, "cohesive_energy_eV_per_atom": 3.64, "band_gap_eV": 0.0, "states_at_fermi_level_per_eV_per_atom": 0.43, "unenhanced_sommerfeld_coefficient_mJ_per_K2_per_mol_of_atoms": 1.0, "density_g_per_cm3": 7.21, "volume_Å3_per_atom": 25.44, "magnetic_order": "antiferromagnetic", "kind_of_order_is_decided_in_this_method": true, "net_moment_μB_per_formula_unit": 0.0, "formation_energy_with_spin_orbit_eV_per_atom": -0.334, "band_gap_with_spin_orbit_eV": 0.0, "states_at_fermi_level_with_spin_orbit_per_eV_per_atom": 0.44, "dimensions_of_bonding": 3, "is_polar": true, "nearest_neighbours_Å": {"Co–Sn": 2.5, "Ba–Sn": 3.48}, "neighbours": {"Ba": "12 Sn (4 at 3.48, 4 at 3.64 and 4 at 3.66 Å) and 5 Co (1 at 3.71 and 4 at 3.84 Å)", "Co": "5 Sn (1 at 2.50 and 4 at 2.59 Å) and 5 Ba (1 at 3.71 and 4 at 3.84 Å)", "Sn1": "1 Co at 2.50 Å, 4 Sn at 3.16 Å and 4 Ba at 3.48 Å", "Sn2": "2 Co at 2.59 Å (137° apart), 6 Sn (2 at 3.16 and 4 at 3.40 Å) and 4 Ba (2 at 3.64 and 2 at 3.66 Å)"}, "lowest_mixture_of_other_formulas": [{"formula": "BaSn2", "space_group": "P-3m1", "share_of_atoms": 0.6, "formation_energy_eV_per_atom": -0.696, "structure_is_from": "the Materials Project"}, {"formula": "Co", "share_of_atoms": 0.2}, {"formula": "Sn", "share_of_atoms": 0.2}], "energy_above_that_mixture_meV_per_atom": 85}, "structure": {"cell": {"a": 4.813, "c": 10.979}, "sites": [["Ba", "2a", 0, 0, 0], ["Co", "2a", 0, 0, 0.3383], ["Sn", "2a", 0, 0, 0.5657], ["Sn", "4b", 0, 0.5, 0.2518]], "relaxed_in": "r²SCAN", "before_relaxation": {"source": "a calculated one from the Alexandria database", "space_group": "I4mm", "cell": {"a": 4.832, "c": 11.066}, "sites": [["Ba", "2a", 0, 0, 0], ["Co", "2a", 0, 0, 0.337], ["Sn", "2a", 0, 0, 0.5634], ["Sn", "4b", 0, 0.5, 0.2521]]}}, "notes_on_the_results": {"notes": ["The formation energy is relative to bcc Ba, ferromagnetic fcc Co (lower in r²SCAN than its usual form) and grey Sn.", "The relaxed crystal is itself among the listed phases, one built by analogy with a form of BaNiSn₃.", "Only some starts reach its moments, and DFT often gives such a metal moments that the real one lacks, so this one's may not be real."]}, "run_times": {"relaxation_and_ground_state": ["The learned potential PET-OMat, first guess at the structure, which DFT may not use (5 atoms): 10 s on 4 vCPUs (Intel Xeon).", "r²SCAN single point, 10 runs: from 7 s (5 atoms, 75 k-points, spin-polarised) to 25 s (10 atoms, 128 k-points, spin-polarised, light settings) on 4 vCPUs (AMD EPYC), summing to 2.4 min.", "r²SCAN single point, 2 runs (10 atoms, spin-polarised): 15 s (128 k-points, light settings) and 20 s (432 k-points) on 16 vCPUs (AMD EPYC).", "r²SCAN relaxation, 4 runs (5 atoms, 288 k-points, spin-polarised): from 24 s to 32 s (both of those: 5 steps) on 4 vCPUs (AMD EPYC), summing to 1.8 min.", "r²SCAN relaxation, 3 runs: from 8 s (5 atoms, 864 k-points, 3 steps) to 23 s (10 atoms, 144 k-points, spin-polarised, 5 steps) on 16 vCPUs (AMD EPYC), summing to 40 s.", "r²SCAN single point with band energies (10 atoms, 432 k-points, bands at 154 k-points, spin-polarised): 53 s on 16 vCPUs (AMD EPYC).", "r²SCAN single point with density of states (10 atoms, 105 k-points, 840-point k-mesh for the density of states, spin-polarised): 31 s on 16 vCPUs (AMD EPYC).", "r²SCAN+SOC single point with density of states (10 atoms, 105 k-points, 840-point k-mesh for the density of states): 64 s on 16 vCPUs (AMD EPYC).", "Together these used 77 vCPU-minutes."]}}